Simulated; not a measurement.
{"formula": "CaW2O6", "space_group": "P1", "property": "a calculation that gave no result", "of": {"calculation": "the spins' linear response", "settings": {"transition": "Néel", "functional": "r2SCAN"}}, "method": {"name": "the spins' linear response, for the crystal as relaxed in r²SCAN+U (U = 3 eV on W)", "program": "dft"}, "notes": ["The remaining notes are on the crystal's structure and ground state.", "The gap in r²SCAN+U may be too narrow, but a U on Mo or W can also open a gap in a crystal that is really a metal.", "The magnetic orders were compared without spin–orbit coupling, which is strong on W, and can change which is lowest.", "r²SCAN+U can choose the wrong magnetic order, or give one to a crystal that really has none."], "structure": {"cell": {"a": 5.414, "b": 5.491, "c": 7.646, "alpha": 89.91, "beta": 90.08, "gamma": 89.99}, "sites": [["Ca", "1a", 0, 0, 0], ["Ca", "1a", 0.4984, 0.4232, 0.4998], ["W", "1a", 0.4887, 0.9564, 0.7489], ["W", "1a", 0.4904, 0.9612, 0.2492], ["W", "1a", 0.9884, 0.4695, 0.2487], ["W", "1a", 0.9897, 0.4641, 0.7498], ["O", "1a", 0.0604, 0.4743, 0.4964], ["O", "1a", 0.2023, 0.7524, 0.2111], ["O", "1a", 0.2061, 0.7513, 0.7887], ["O", "1a", 0.2746, 0.235, 0.2205], ["O", "1a", 0.2762, 0.2298, 0.7813], ["O", "1a", 0.4307, 0.9766, 0.5033], ["O", "1a", 0.5643, 0.948, 0.997], ["O", "1a", 0.6924, 0.6824, 0.7098], ["O", "1a", 0.6962, 0.6838, 0.2901], ["O", "1a", 0.7664, 0.1808, 0.723], ["O", "1a", 0.7669, 0.1872, 0.2792], ["O", "1a", 0.9345, 0.4529, 0.0035]], "relaxed_in": "r²SCAN+U (U = 3 eV on W)", "starting_structure": "a calculated one from the Materials Project"}, "ground_state": {"method": "r²SCAN+U", "program": "dft", "energy_above_hull_meV_per_atom": 101, "magnetic_order": "antiferromagnetic"}, "notes_on_the_results": {"notes": ["The calculation in r²SCAN gave no ordering temperature. The response leaves out the U with which the crystal was relaxed. In this calculation the moments die, so there is nothing to couple.", "The remaining notes are on the crystal's structure and ground state.", "The crystal's structure is within 0.1 Å of space group Pmn2_1."]}, "run_times": {"this_calculation": ["r²SCAN single point (36 atoms, 36 k-points, spin-polarised, light settings): 3.3 min on 16 vCPUs (AMD EPYC)."]}}